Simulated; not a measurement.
{"formula": "Co2O(PO4)", "space_group": "I4_1/amd", "property": "vacancy", "of": {"defect": "P vacancy", "charge": 0}, "method": {"name": "r²SCAN+U (U = 2.3 eV on Co) supercell, relaxed in a fixed cell", "program": "dft", "known_error": ""}, "notes": ["It is in an antiferromagnetic supercell of 80 atoms that repeats every 10.4 Å.", "No start put an electron or a hole on a chosen atom, so a lower state in which one is trapped may have been missed.", "In the compound the chemical potential of P is at most its element's, and wherever it is lower, the vacancy costs less by as much.", "The remaining notes are on the crystal's structure and ground state.", "A real form can lie above another if it is made at high pressure or temperature. DFT can also misrank two forms, as r²SCAN puts rutile above anatase, and hcp Co above bcc.", "r²SCAN+U can choose the wrong magnetic order, or give one to a crystal that really has none."], "caution": "Some of these results are doubtful; see the notes after them.", "values": {"formation_energy_with_its_atom_put_in_its_element_eV": 13.27, "the_same_with_no_atom_moved_eV": 15.63, "element_as": "black P (space group Cmce; measured enthalpies usually start from red P or else from white P, which lies higher)", "change_of_net_moment_muB": 0.8}, "structure": {"origin_choice": 2, "cell": {"a": 5.371, "c": 12.039}, "sites": [["Co", "8c", 0, 0, 0], ["P", "4b", 0, 0.25, 0.375], ["O", "4a", 0, 0.75, 0.125], ["O", "16h", 0, 0.0098, 0.3059]], "relaxed_in": "r²SCAN+U (U = 2.3 eV on Co)", "starting_structure": "a calculated one from the Materials Project"}, "ground_state": {"method": "r²SCAN+U", "program": "dft", "energy_above_hull_meV_per_atom": 43, "magnetic_order": "antiferromagnetic"}, "notes_on_the_results": {"notes": ["Another defect let the crystal relax to a form that is 17 meV per atom lower, so the crystal is unstable at 0 K, and these numbers are for the undistorted form.", "Relaxing moves the nearest atoms: 4 O by 0.43 Å outwards.", "A learned potential (PET-OMat) gave DFT its first guess. It finds the crystal itself ready to distort, which may be its own error, so it didn't look for other minima, and one may be lower. Also relaxed: the same site from the undistorted crystal, 0.03 eV higher (its largest move is O's 0.51 Å).", "The remaining notes are on the crystal's structure and ground state.", "Another structure of this formula, one from the Materials Project in space group C2/c, lies 23 meV per atom below the crystal.", "The crystal comes out as a metal with its U, which suits insulators: a U favours moments, and an order of charges or orbitals that would open a gap can be missed."]}, "run_times": {"this_property": ["The learned potential PET-OMat, relaxations of a supercell with a vacancy (79 atoms, 1 defect position): 56 s on 16 vCPUs (Intel Xeon).", "r²SCAN+U relaxation in a fixed cell, 3 runs (3×3×3 k-mesh, spin-polarised): from 3.2 min (80 atoms, 6 steps) to 5.9 min (79 atoms, 11 steps) on 16 vCPUs (AMD EPYC), summing to 15 min.", "r²SCAN+U single point, 4 runs (spin-polarised): from 1.9 min (79 atoms, 3×3×3 k-mesh) to 11 min (79 atoms, 192 k-points) on 16 vCPUs (AMD EPYC), summing to 24 min.", "r²SCAN+U single point (16 atoms, 135 k-points, spin-polarised): 28 s on 4 vCPUs (AMD EPYC).", "Together these used 11 vCPU-hours.", "Its runs, timed or not, include those on the perfect crystal, but not any shared ones behind its element's energy."]}}